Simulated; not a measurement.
{"formula": "CeP5", "space_group": "P2_1/m", "property": "band gap and magnetic moments under pressure", "method": {"name": "r²SCAN, from cells of slightly less and more volume with the shape and atoms relaxed, at 0 K", "program": "dft", "known_error": "In our tests of r²SCAN on nine mostly stiff crystals without moments, the gap's dE/d ln V was on average 1.0 eV from the measured one and its dE/dP 7 meV per GPa, though a soft crystal's error per GPa can be many times that, and those tests say nothing of a magnet's slopes."}, "notes": ["The remaining notes are on the crystal's structure and ground state.", "The measured crystal that matches it was made under high pressure, and may be only metastable at normal pressure.", "r²SCAN leaves the 4f electron of trivalent Ce at the Fermi level, which can make an insulator a metal. A partly filled 4f shell has several states in r²SCAN, and a calculation can end in one that is up to 0.1 eV per atom above the lowest.", "In our tests on intermetallic compounds and pnictides of trivalent Ce, HSE06 closed so narrow a gap in about half, and widened it in most others. So the gap in r²SCAN can be too wide as well as too narrow, and the crystal may be a metal.", "r²SCAN can choose the wrong magnetic order, or give one to a crystal that really has none."], "caution": "The crystal's structure or ground state is in some doubt; see the notes after the results.", "values": {"gap_slope_with_pressure_meV_per_GPa": null, "gap_slope_with_log_volume_eV": null, "least_direct_gap_slope_with_log_volume_eV": null, "log_moment_slope_with_log_volume": null, "hydrostatic_bulk_modulus_GPa": null}, "structure": {"cell": {"a": 4.924, "b": 9.637, "c": 5.545, "beta": 105.11}, "sites": [["Ce", "2e", 0.0347, 0.25, 0.3712], ["P", "2e", 0.2895, 0.25, 0.9264], ["P", "4f", 0.2937, 0.5402, 0.3914], ["P", "4f", 0.3803, 0.5905, 0.0377]], "relaxed_in": "r²SCAN", "starting_structure": "a measured one from the Crystallography Open Database"}, "ground_state": {"method": "r²SCAN", "program": "dft", "energy_above_hull_meV_per_atom": 0, "band_gap_eV": 0.09, "magnetic_order": "antiferromagnetic", "kind_of_order_is_decided_in_this_method": false}, "notes_on_the_results": {"notes": ["Under pressure the cell's shape doesn't follow smoothly, so the numbers that follow may be far off, and don't count as results. With 1% less and more volume (steps of 0.01 in ln V), and the shape and atoms relaxed, in the same magnetic order, the pressure changes by +0.23 and −0.26 GPa, which is a bulk modulus of 24.3 GPa. Each 1% of volume changes a by 0.79%, b by 0.07% and c by −0.13%, and the angles too. The r²SCAN gap changes by −15 meV when squeezed and by +25 meV when stretched. Those make no single slope. The squeezed side alone gives a dE/d ln V of 1.53 eV and the stretched side 2.54, and neither counts as a result. The least direct gap changes by +27 meV when squeezed and by −20 meV when stretched. Those make no single slope. The squeezed side alone gives a dE/d ln V of −2.65 eV and the stretched side −1.96, and neither counts as a result. The integral of the spin density's size, which is 0.18 μB per atom, changes by −0.22% when squeezed and by +0.19% when stretched, so d ln m/d ln V is 0.21.", "The remaining notes are on the crystal's structure and ground state.", "The magnetic order is undecided, since the lowest states are too close to rank with confidence."]}, "run_times": {"this_property": ["r²SCAN relaxation in a fixed cell, 8 runs (24 atoms, 192 k-points, spin-polarised): from 6.3 min (3 steps) to 14 min (8 steps) on 16 vCPUs (AMD EPYC), summing to 80 min.", "r²SCAN relaxation in a fixed cell, 3 runs (24 atoms, 192 k-points, spin-polarised): from 24 min (3 steps) to 59 min (11 steps) on 32 vCPUs (AMD EPYC), summing to 2.0 h.", "r²SCAN relaxation in a fixed cell, with its SCF unconverged, 3 runs (24 atoms, 192 k-points, spin-polarised): 8.1 to 12 min each on 16 vCPUs (AMD EPYC), summing to 30 min.", "r²SCAN single point with band energies, 2 runs (24 atoms, 192 k-points, bands at 274 k-points, spin-polarised): 4.6 to 4.8 min each on 16 vCPUs (AMD EPYC).", "r²SCAN single point with band energies (24 atoms, 192 k-points, bands at 186 k-points, spin-polarised): 9.0 min on 32 vCPUs (AMD EPYC).", "Together these used 102 vCPU-hours."]}}